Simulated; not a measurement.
{"formula": "LiYSe2", "space_group": "R-3m", "property": "electric field gradients and quadrupole couplings", "method": {"name": "r²SCAN", "program": "dft", "known_error": "In our tests on 74 crystals, 83 quadrupole couplings of various elements lay typically 10% from the measured ones, and within 25% four times in five, though small ones can be far off."}, "notes": ["The gradients are for atoms at rest. Vzz is the tensor's principal value of largest size. A coupling is the size of eQVzz/h, for the isotope's tabulated quadrupole moment Q (Stone, IAEA, INDC(NDS)-0833, 2021).", "The remaining notes are on the crystal's structure and ground state.", "The gap in r²SCAN is typically 20 to 30% too narrow, by our tests."], "caution": "The crystal's structure or ground state is in some doubt; see the notes after the results.", "structure": {"cell": {"a": 4.063, "c": 19.479}, "sites": [["Li", "3a", 0, 0, 0], ["Y", "3b", 0, 0, 0.5], ["Se", "6c", 0, 0, 0.2506]], "relaxed_in": "r²SCAN", "starting_structure": "a calculated one from the Materials Project"}, "values": {"sites": {"Li": {"Vzz_1e21_V_per_m2": 0.013, "asymmetry": 0.0, "Vzz_axis": "along c", "isotope": "7Li", "quadrupole_coupling_size_MHz": 0.013, "highest_NQR_line_MHz": 0.006}, "Y": {"Vzz_1e21_V_per_m2": 0.43, "asymmetry": 0.0}, "Se": {"Vzz_1e21_V_per_m2": -0.35, "asymmetry": 0.0}}}, "ground_state": {"method": "r²SCAN", "program": "dft", "energy_above_hull_meV_per_atom": 0, "magnetic_order": "none"}, "notes_on_the_results": {"notes": ["The remaining notes are on the crystal's structure and ground state.", "Learned potentials relaxed some other structures of this formula and put them higher, and DFT didn't calculate them, so one may still be lower."]}, "run_times": {"this_property": ["r²SCAN single point with electric field gradients (4 atoms, 500 k-points): 5 s on 4 vCPUs (AMD EPYC)."]}}